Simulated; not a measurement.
{"material": "Tl on GaAs(110)", "family": "semiconductors under one contact", "design": {"semiconductor": "GaAs", "face": "(110)", "contact": "Tl"}, "name": "Tl on GaAs(110)", "semiconductor": "GaAs", "semiconductor_face": "(110)", "contact": "Tl", "contact_structure": "hcp", "contact_space_group": "P6_3/mmc", "spin": "none, so any magnetic order is left out", "terminating_element": null, "segregated_element": null, "method": "Periodic cells of alternating semiconductor and contact, each with two interfaces and its own orientation of the contact, which takes the strain. The learned potential PET-MAD chose each cell's endings and arrangement. Our DFT code then relaxed all but the semiconductor's middle in r²SCAN (PAW, 480 eV). A barrier joins r²SCAN's Fermi level to the bulk's HSE06 band edges through the electrostatic potential in that middle, with spin–orbit coupling in the valence edge. It and the interface energy are means of the cell's two interfaces. The interface energy is against the bulk semiconductor and the strained contact, whose strain energy is the learned potential's, at the chemical potentials given, which are in the middle of any range that is left free, and against the pure element for any added atoms. That with no reservoir has each cell at the potentials that favour it least, of those that the two crystals allow. A relaxation has settled once its forces are under 0.12 eV/Å and the next step promises under 0.03 eV, or once they are under 0.35 eV/Å and two steps have gained under 0.03 eV.", "check_against_measurements": {"summary": "The calculated electron barriers were compared with 84 published values, for cleanly laid metals and a few silicides on 16 semiconductors, and their difference between two semiconductors under one contact was 0.42 eV off (root mean square), or 0.38 eV without two partly finished cases. Diamond, SiC, GaN and ZnO were then set aside, as their barriers had been 0.6 to 1.2 eV off in separate checks of changing the contact, and on the other eleven it was 0.30 eV off, against 0.58 eV for predicting none, with barriers that were 0.16 eV too low on average, and nearly 0.4 eV on ZnS, ZnTe and CdTe. The difference between two contacts on one III–V crystal was worse than predicting none, and so was that between two nitrides or other such compounds on Si or Ge. On Ge, counting a later comparison, six of the seven contacts that were calculated under 0.35 eV measure 0.49 to 0.60. The ordered alloys, InAs, GaSb, AlSb, AlP, BP, BAs, BeTe, CdSe, the polar faces of CdS, compound contacts on any of these but Si and Ge, hole barriers, interface energies and the effect of changing the face are unchecked.", "properties": {"electron barrier": {"bar": "missed, with an error in a change of 0.42 eV, against a bar of 0.40 and 1.50 for predicting no change, once two partly finished cases are counted", "least_change_taken_as_resolved": "0.45 eV"}}, "failed": {"a barrier's change between two contacts on one III–V crystal": "an error in a change of 0.22 eV, against a bar of 0.40 and 0.17 for predicting no change", "a barrier's change between two nitrides or other such compounds on Si or Ge": "an error in a change of 0.36 eV, against a bar of 0.40 and 0.26 for predicting no change"}}, "notes": ["with one cell, the barrier is that of the arrangement found, and another search could give a different one", "arsenic's chemical potential is against its layers as r²SCAN relaxed them, which lie much further apart than in grey arsenic", "every interface is clean and at 0 K; the search lets the outer 3 to 4 Å of each crystal mix, which for a reactive metal can take up most or all of the contact, as that may be only 11 Å thick", "the search is short and can miss the lowest arrangement, and the barriers have no image lowering or band bending", "the k-mesh is shifted to leave out the zone's centre, so states at a band's very edge aren't sampled; a negative barrier means that the Fermi level lies in the band, and its size is rough", "VASP supplied the band edges' small steps from the k-mesh to the true extrema, and the spin–orbit shift"], "caution": "Some of these results are doubtful; see the notes after them.", "electron_barrier_eV": 0.86, "hole_barrier_eV": 0.37, "hse06_band_gap_eV": 1.23, "interface_energy_J_per_m2": 0.69, "interface_energy_with_no_reservoir_J_per_m2": 0.69, "values_are": "means over the cells", "cells_without_a_result": 0, "barrier_standard_error_eV": 0.14, "barrier_standard_error_is": "from the 0.14 eV by which such a contact's cells usually scatter", "chemical_potentials_against_the_elements_eV": {"Ga": -0.45, "As": -0.45, "Tl": 0.0}, "cells": [{"contact_face": "(10-11)", "contact_strains_percent": [5.9, -4.4], "area_angstrom2": 45.5, "formula": "As30Ga30Tl16", "electron_barrier_eV": 0.86, "hole_barrier_eV": 0.37, "interface_energy_J_per_m2": 0.69, "k_mesh": [4, 4, 1], "largest_force_eV_per_angstrom": 0.09, "relaxation_settled": true, "thickest_mixed_layer_angstrom": 0.0, "contact_atoms": 16, "contact_atoms_over_3.6_angstrom_from_the_semiconductors": 12, "structure_from_the_learned_potential": {"lattice_angstrom": [[4.01, 5.671, 0.0], [-4.01, 5.671, 0.0], [1.994, -2.847, 41.552]], "species": ["Tl", "Tl", "Tl", "Tl", "Tl", "Tl", "As", "As", "Ga", "Ga", "Ga", "Ga", "As", "As", "As", "As", "Ga", "Ga", "Ga", "Ga", "As", "As", "Ga", "As", "Ga", "As", "Ga", "As", "Ga", "As", "Ga", "As", "Ga", "As", "Ga", "As", "Ga", "As", "Ga", "As", "Ga", "As", "Ga", "As", "Ga", "As", "Ga", "As", "Ga", "As", "As", "As", "Ga", "Ga", "Ga", "Ga", "As", "As", "As", "As", "Ga", "Ga", "Ga", "Ga", "As", "As", "Tl", "Tl", "Tl", "Tl", "Tl", "Tl", "Tl", "Tl", "Tl", "Tl"], "cartesian_positions_angstrom": [[-1.982, 4.109, -18.411], [2.01, 4.095, -18.411], [0.013, 6.856, -17.802], [0.008, 1.168, -17.775], [0.017, 9.376, -15.803], [0.016, 3.714, -15.804], [-1.998, 7.222, -14.252], [2.012, 7.221, -14.252], [0.007, 11.483, -13.899], [0.006, 5.814, -13.898], [-1.998, 8.473, -12.096], [2.012, 8.473, -12.096], [0.007, 9.918, -12.011], [0.008, 4.248, -12.01], [-2.001, 7.089, -10.049], [2.009, 7.089, -10.049], [0.004, 11.34, -10.002], [0.004, 5.67, -10.001], [2.007, 8.499, -8.029], [-2.003, 8.499, -8.029], [0.002, 4.244, -8.01], [0.002, 9.915, -8.01], [0.0, 0.0, -6.015], [-2.005, 7.088, -6.015], [0.0, 5.671, -6.015], [2.005, 7.088, -6.015], [2.005, 2.835, -4.01], [0.0, 9.924, -4.01], [-2.005, 2.835, -4.01], [0.0, 4.253, -4.01], [-4.01, 5.671, -2.005], [-2.005, 7.088, -2.005], [0.0, 5.671, -2.005], [2.005, 7.088, -2.005], [2.005, 2.835, 0.0], [0.0, 9.924, 0.0], [-2.005, 2.835, 0.0], [0.0, 4.253, 0.0], [0.0, 0.0, 2.005], [-2.005, 7.088, 2.005], [0.0, 5.671, 2.005], [2.005, 7.088, 2.005], [-2.005, 8.506, 4.01], [0.0, 9.924, 4.01], [-2.005, 2.835, 4.01], [0.0, 4.253, 4.01], [0.0, 0.0, 6.015], [-2.005, 7.088, 6.015], [0.0, 5.671, 6.015], [2.005, 7.088, 6.015], [-0.002, 9.918, 8.014], [-0.003, 4.247, 8.013], [-2.007, 8.501, 8.028], [2.002, 8.5, 8.029], [-0.004, 5.672, 10.003], [-0.004, 11.343, 10.003], [-2.009, 7.091, 10.049], [2.001, 7.091, 10.051], [-0.006, 4.244, 12.009], [-0.007, 9.914, 12.008], [-2.012, 8.47, 12.099], [1.998, 8.472, 12.099], [-0.006, 5.814, 13.89], [-0.007, 11.486, 13.889], [-2.012, 7.22, 14.256], [1.997, 7.22, 14.257], [0.018, 3.727, 15.807], [0.007, 9.399, 15.805], [0.039, 6.854, 17.786], [-0.013, 1.189, 17.79], [-1.995, 4.123, 18.4], [2.023, 4.084, 18.416], [-1.999, 6.883, 20.533], [0.02, 9.708, 21.012], [-0.006, 4.038, 21.003], [2.011, 6.868, 20.553]]}, "structure_relaxed_in_r2scan": {"lattice_angstrom": [[4.01, 5.671, 0.0], [-4.01, 5.671, 0.0], [1.999, -2.953, 41.34]], "species": ["Tl", "Tl", "Tl", "Tl", "Tl", "Tl", "As", "As", "Ga", "Ga", "Ga", "Ga", "As", "As", "As", "As", "Ga", "Ga", "Ga", "Ga", "As", "As", "Ga", "As", "Ga", "As", "Ga", "As", "Ga", "As", "Ga", "As", "Ga", "As", "Ga", "As", "Ga", "As", "Ga", "As", "Ga", "As", "Ga", "As", "Ga", "As", "Ga", "As", "Ga", "As", "As", "As", "Ga", "Ga", "Ga", "Ga", "As", "As", "As", "As", "Ga", "Ga", "Ga", "Ga", "As", "As", "Tl", "Tl", "Tl", "Tl", "Tl", "Tl", "Tl", "Tl", "Tl", "Tl"], "cartesian_positions_angstrom": [[-1.984, 4.14, -18.438], [2.006, 4.136, -18.437], [0.016, 6.833, -17.728], [0.013, 1.144, -17.709], [0.01, 9.31, -15.783], [0.008, 3.642, -15.782], [-1.999, 7.226, -14.226], [2.012, 7.226, -14.225], [0.006, 11.484, -13.925], [0.006, 5.817, -13.924], [-2.0, 8.482, -12.082], [2.01, 8.482, -12.082], [0.005, 9.921, -12.003], [0.005, 4.251, -12.004], [-2.001, 7.093, -10.044], [2.009, 7.093, -10.044], [0.004, 11.344, -10.01], [0.004, 5.673, -10.01], [2.007, 8.498, -8.029], [-2.003, 8.498, -8.028], [0.002, 4.254, -8.012], [0.002, 9.924, -8.012], [0.0, 0.0, -6.015], [-2.005, 7.088, -6.015], [0.0, 5.671, -6.015], [2.005, 7.088, -6.015], [2.005, 2.835, -4.01], [0.0, 9.924, -4.01], [-2.005, 2.835, -4.01], [0.0, 4.253, -4.01], [-4.01, 5.671, -2.005], [-2.005, 7.088, -2.005], [0.0, 5.671, -2.005], [2.005, 7.088, -2.005], [2.005, 2.835, 0.0], [0.0, 9.924, 0.0], [-2.005, 2.835, 0.0], [0.0, 4.253, 0.0], [0.0, 0.0, 2.005], [-2.005, 7.088, 2.005], [0.0, 5.671, 2.005], [2.005, 7.088, 2.005], [-2.005, 8.506, 4.01], [0.0, 9.924, 4.01], [-2.005, 2.835, 4.01], [0.0, 4.253, 4.01], [0.0, 0.0, 6.015], [-2.005, 7.088, 6.015], [0.0, 5.671, 6.015], [2.005, 7.088, 6.015], [-0.001, 9.925, 8.014], [-0.001, 4.254, 8.014], [-2.006, 8.498, 8.03], [2.004, 8.498, 8.03], [-0.002, 5.672, 10.014], [-0.002, 11.343, 10.014], [-2.006, 7.093, 10.047], [2.003, 7.093, 10.046], [-0.002, 4.248, 12.009], [-0.002, 9.919, 12.008], [-2.007, 8.479, 12.088], [2.003, 8.48, 12.087], [-0.001, 5.812, 13.933], [-0.0, 11.482, 13.933], [-2.006, 7.225, 14.234], [2.004, 7.224, 14.232], [0.003, 3.638, 15.802], [0.008, 9.308, 15.801], [0.034, 6.823, 17.753], [-0.009, 1.159, 17.759], [-1.998, 4.115, 18.479], [2.021, 4.102, 18.477], [-1.997, 6.962, 20.385], [0.012, 9.771, 20.996], [0.006, 4.099, 20.991], [2.01, 6.957, 20.41]]}}], "notes_on_the_results": {"notes": ["in cell 1 the thin contact has sheared, changed its structure or lost its order, as most atoms in its middle have left its crystal's sites, and the interface energy includes what that gained", "the calculated gap is 0.2 to 0.4 eV narrower than the measured one"]}, "run_times": ["structure search with the learned potential PET-MAD (76 atoms): 308 s on 16 vCPUs (AMD EPYC).", "r²SCAN relaxation in our DFT code (76 atoms): 64 s on 16 vCPUs (AMD EPYC).", "r²SCAN single point in our DFT code (76 atoms): 498 s on 16 vCPUs (Intel Xeon)."]}